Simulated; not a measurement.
{"formula": "YSc2Te4", "space_group": "Cmcm", "property": "electric field gradients and quadrupole couplings", "method": {"name": "r²SCAN+rVV10", "program": "dft", "known_error": "In our tests on 74 crystals, none a known magnet or with a U, 83 quadrupole couplings lay typically 10% from the measured ones, but small ones can be far off, and in four salts with nearly degenerate d orbitals Fe's Mössbauer splittings were mostly 1.6 to 3 times too large."}, "notes": ["The gradients are for atoms at rest. Vzz is the tensor's principal value of largest size. A coupling is the size of eQVzz/h, for the isotope's tabulated quadrupole moment Q (Stone, IAEA, INDC(NDS)-0833, 2021). A site's number counts its element's sites in the structure's order.", "Spin–orbit coupling is left out, which can move the gradients at and beside Te. In our tests it moved some heavy elements' by next to nothing, and Bi's in Bi₂Se₃ by over half.", "The gradients are those of the magnetic state, whose order, uneven filling of the orbitals or slight distortion can give a site a gradient or an asymmetry that the structure's symmetry forbids. Where it makes a site's atoms differ, the largest is given. An NQR line leaves out the hyperfine field of that order, which would split it."], "caution": "Some of these results are doubtful; see the notes after them.", "values": {"sites": {"Y": {"Vzz_1e21_V_per_m2": 7.05, "asymmetry": 0.82}, "Sc": {"Vzz_1e21_V_per_m2": -0.46, "asymmetry": 0.39, "Vzz_axis": "at 58° to its shortest bond (to Te)", "isotope": "45Sc", "quadrupole_coupling_size_MHz": 2.43, "highest_NQR_line_MHz": 0.512}, "Te1": {"Vzz_1e21_V_per_m2": 0.94, "asymmetry": 0.75}, "Te2": {"Vzz_1e21_V_per_m2": 3.99, "asymmetry": 0.58}, "Te3": {"Vzz_1e21_V_per_m2": -6.2, "asymmetry": 0.16}}}, "structure": {"cell": {"a": 4.125, "b": 13.645, "c": 14.361}, "sites": [["Y", "4c", 0, 0.1254, 0.25], ["Sc", "8f", 0, 0.3712, 0.066], ["Te", "4a", 0, 0, 0], ["Te", "4c", 0, 0.4586, 0.25], ["Te", "8f", 0, 0.2741, 0.6177]], "relaxed_in": "r²SCAN+rVV10", "starting_structure": "a calculated one from the Alexandria database"}, "ground_state": {"method": "r²SCAN+rVV10", "program": "dft", "energy_above_hull_meV_per_atom": 57, "magnetic_order": "ferromagnetic", "kind_of_order_is_decided_in_this_method": false}, "notes_on_the_results": {"notes": ["At Y, Te1, Te2 and Te3, a coarser mesh of k-points may change the gradient by up to a quarter, or by 0.04 × 10²¹ V/m² where it is small.", "Where the asymmetry is near 1, Vzz's sign and axis say little.", "The remaining notes are on the crystal's structure and ground state.", "Another structure of this formula, one from Alexandria in space group C2/m, lies 30 meV per atom below the crystal.", "The magnetic order is undecided, since the lowest states are too close to rank with confidence. DFT often gives a metal weak moments that the real one lacks, so this one's may not be real."]}, "run_times": {"this_property": ["r²SCAN+rVV10 single point with electric field gradients, 2 runs (14 atoms, spin-polarised): 81 s (240 k-points) and 3.3 min (576 k-points) on 16 vCPUs (Intel Xeon)."]}}